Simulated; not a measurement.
{"series": "A free film of a compound in the phase tetragonal (P4₂/nmc) with (101) faces, 6 layers of cations thick, at its crystal's own lattice, bare, doped with 1 × (1 Ti for the host's cation) in the cell", "what_changes": "the compound", "about": "These values are gathered from the members' own records, and the series may have further members that aren't given here. A pair of members is compared in the methods that have both. The methods disagree on it if two put it in opposite orders, each by more than any stated margin, and it's otherwise too close to tell if one is within that margin. Signs are counted likewise. A percentage is null where the mean size is within the margin. Agreement between methods doesn't show that they're right.", "quantities": [{"quantity": "the segregation energy from the middle to the top layer, in eV for each atom of the first-named dopant", "methods_and_checks": ["Single points, in VASP unless another code is named, on r²SCAN+rVV10 structures that the learned potential PET-MAD searched, at 0 K with static nuclei. One-shot HSE06 is HSE06's energy and levels on r²SCAN+rVV10's orbitals, without self-consistency. Each member is in the lowest form that was found to keep its phase and its dopants' depth, and their sites in those needn't be alike. r²SCAN+rVV10's segregation energies, against 4 estimated from annealed surfaces (Y in ZrO2 and Al2O3, Ca in MgO and Mg in Al2O3): 143% off on average (our mark is 50%), and 3 are too large in size; 4 of 4 have the right sign. This missed our marks. Their trends across dopants, and the solution energies, are unchecked. A search with twice the effort, from another seed, found a lower form, by over 0.05 eV a cell, in 3 of 35 of the dopants' depths that keep their phase. The largest gain was 1.05 eV a cell, or 70% of their mean solution energy."], "members": [{"member": "HfO2", "note": "The film leaves its phase with the dopants in the top layer, so no value here counts from that. The undoped film may have such a lower form too, whether or not its own record has found one, so this doesn't show that the dopants cause it."}, {"member": "ZrO2", "r²SCAN+rVV10": -0.004, "r²SCAN": -0.061, "PBEsol": -0.041, "LDA": 0.107, "one-shot HSE06": -0.132}, {"member": "Hf0.5Zr0.5O2", "note": "Its record lists doubts.", "r²SCAN+rVV10": 0.014, "r²SCAN": -0.065, "PBEsol": 0.023, "LDA": 0.186, "one-shot HSE06": -0.153}], "agreement": {"margin": 0.03, "all methods": {"on_each_member's_sign": {"agree": 0, "disagree": 2}, "on_each_pair's_order": {"agree": 0, "disagree": 0, "too_close_to_tell": 1}}, "r²SCAN against r²SCAN+rVV10": {"on_each_member's_sign": {"agree": 0, "disagree": 0, "too_close_to_tell": 2}, "on_each_pair's_order": {"agree": 0, "disagree": 0, "too_close_to_tell": 1}, "mean_difference": -0.068, "mean_absolute_difference_as_percent_of_the_mean_size": null, "mean_absolute_difference_in_changes_between_members_as_percent_of_their_mean_size": null}, "PBEsol against r²SCAN+rVV10": {"on_each_member's_sign": {"agree": 0, "disagree": 0, "too_close_to_tell": 2}, "on_each_pair's_order": {"agree": 0, "disagree": 0, "too_close_to_tell": 1}, "mean_difference": -0.014, "mean_absolute_difference_as_percent_of_the_mean_size": null, "mean_absolute_difference_in_changes_between_members_as_percent_of_their_mean_size": null}, "LDA against r²SCAN+rVV10": {"on_each_member's_sign": {"agree": 0, "disagree": 0, "too_close_to_tell": 2}, "on_each_pair's_order": {"agree": 0, "disagree": 0, "too_close_to_tell": 1}, "mean_difference": 0.141, "mean_absolute_difference_as_percent_of_the_mean_size": null, "mean_absolute_difference_in_changes_between_members_as_percent_of_their_mean_size": null}, "one-shot HSE06 against r²SCAN+rVV10": {"on_each_member's_sign": {"agree": 0, "disagree": 0, "too_close_to_tell": 2}, "on_each_pair's_order": {"agree": 0, "disagree": 0, "too_close_to_tell": 1}, "mean_difference": -0.148, "mean_absolute_difference_as_percent_of_the_mean_size": null, "mean_absolute_difference_in_changes_between_members_as_percent_of_their_mean_size": null}}}, {"quantity": "the segregation energy from the middle to the second layer, in eV for each atom of the first-named dopant", "methods_and_checks": ["Single points, in VASP unless another code is named, on r²SCAN+rVV10 structures that the learned potential PET-MAD searched, at 0 K with static nuclei. One-shot HSE06 is HSE06's energy and levels on r²SCAN+rVV10's orbitals, without self-consistency. Each member is in the lowest form that was found to keep its phase and its dopants' depth, and their sites in those needn't be alike. r²SCAN+rVV10's segregation energies, against 4 estimated from annealed surfaces (Y in ZrO2 and Al2O3, Ca in MgO and Mg in Al2O3): 143% off on average (our mark is 50%), and 3 are too large in size; 4 of 4 have the right sign. This missed our marks. Their trends across dopants, and the solution energies, are unchecked. A search with twice the effort, from another seed, found a lower form, by over 0.05 eV a cell, in 3 of 35 of the dopants' depths that keep their phase. The largest gain was 1.05 eV a cell, or 70% of their mean solution energy."], "members": [{"member": "HfO2", "note": "The film leaves its phase with the dopants in the top layer, so no value here counts from that. The undoped film may have such a lower form too, whether or not its own record has found one, so this doesn't show that the dopants cause it.", "r²SCAN+rVV10": -0.063, "r²SCAN": -0.085, "PBEsol": -0.083, "LDA": -0.093, "one-shot HSE06": -0.133}, {"member": "ZrO2", "r²SCAN+rVV10": -0.106, "r²SCAN": -0.117, "PBEsol": -0.12, "LDA": -0.121, "one-shot HSE06": -0.154}, {"member": "Hf0.5Zr0.5O2", "note": "Its record lists doubts.", "r²SCAN+rVV10": -0.062, "r²SCAN": -0.077, "PBEsol": -0.088, "LDA": -0.1, "one-shot HSE06": -0.133}], "agreement": {"margin": 0.03, "all methods": {"on_each_member's_sign": {"agree": 3, "disagree": 0}, "on_each_pair's_order": {"agree": 0, "disagree": 0, "too_close_to_tell": 3}}, "r²SCAN against r²SCAN+rVV10": {"on_each_member's_sign": {"agree": 3, "disagree": 0}, "on_each_pair's_order": {"agree": 2, "disagree": 0, "too_close_to_tell": 1}, "mean_difference": -0.016, "mean_absolute_difference_as_percent_of_the_mean_size": 20.8, "mean_absolute_difference_in_changes_between_members_as_percent_of_their_mean_size": null}, "PBEsol against r²SCAN+rVV10": {"on_each_member's_sign": {"agree": 3, "disagree": 0}, "on_each_pair's_order": {"agree": 2, "disagree": 0, "too_close_to_tell": 1}, "mean_difference": -0.02, "mean_absolute_difference_as_percent_of_the_mean_size": 26.0, "mean_absolute_difference_in_changes_between_members_as_percent_of_their_mean_size": null}, "LDA against r²SCAN+rVV10": {"on_each_member's_sign": {"agree": 3, "disagree": 0}, "on_each_pair's_order": {"agree": 0, "disagree": 0, "too_close_to_tell": 3}, "mean_difference": -0.0277, "mean_absolute_difference_as_percent_of_the_mean_size": 35.9, "mean_absolute_difference_in_changes_between_members_as_percent_of_their_mean_size": null}, "one-shot HSE06 against r²SCAN+rVV10": {"on_each_member's_sign": {"agree": 3, "disagree": 0}, "on_each_pair's_order": {"agree": 0, "disagree": 0, "too_close_to_tell": 3}, "mean_difference": -0.063, "mean_absolute_difference_as_percent_of_the_mean_size": 81.8, "mean_absolute_difference_in_changes_between_members_as_percent_of_their_mean_size": null}}}, {"quantity": "the segregation energy from the second to the top layer, in eV for each atom of the first-named dopant", "methods_and_checks": ["Single points, in VASP unless another code is named, on r²SCAN+rVV10 structures that the learned potential PET-MAD searched, at 0 K with static nuclei. One-shot HSE06 is HSE06's energy and levels on r²SCAN+rVV10's orbitals, without self-consistency. Each member is in the lowest form that was found to keep its phase and its dopants' depth, and their sites in those needn't be alike. r²SCAN+rVV10's segregation energies, against 4 estimated from annealed surfaces (Y in ZrO2 and Al2O3, Ca in MgO and Mg in Al2O3): 143% off on average (our mark is 50%), and 3 are too large in size; 4 of 4 have the right sign. This missed our marks. Their trends across dopants, and the solution energies, are unchecked. A search with twice the effort, from another seed, found a lower form, by over 0.05 eV a cell, in 3 of 35 of the dopants' depths that keep their phase. The largest gain was 1.05 eV a cell, or 70% of their mean solution energy."], "members": [{"member": "HfO2", "note": "The film leaves its phase with the dopants in the top layer, so no value here counts from that. The undoped film may have such a lower form too, whether or not its own record has found one, so this doesn't show that the dopants cause it."}, {"member": "ZrO2", "r²SCAN+rVV10": 0.102, "r²SCAN": 0.056, "PBEsol": 0.079, "LDA": 0.228, "one-shot HSE06": 0.022}, {"member": "Hf0.5Zr0.5O2", "note": "Its record lists doubts.", "r²SCAN+rVV10": 0.075, "r²SCAN": 0.012, "PBEsol": 0.111, "LDA": 0.286, "one-shot HSE06": -0.02}], "agreement": {"margin": 0.03, "all methods": {"on_each_member's_sign": {"agree": 0, "disagree": 0, "too_close_to_tell": 2}, "on_each_pair's_order": {"agree": 0, "disagree": 1}}, "r²SCAN against r²SCAN+rVV10": {"on_each_member's_sign": {"agree": 1, "disagree": 0, "too_close_to_tell": 1}, "on_each_pair's_order": {"agree": 0, "disagree": 0, "too_close_to_tell": 1}, "mean_difference": -0.0545, "mean_absolute_difference_as_percent_of_the_mean_size": 61.6, "mean_absolute_difference_in_changes_between_members_as_percent_of_their_mean_size": null}, "PBEsol against r²SCAN+rVV10": {"on_each_member's_sign": {"agree": 2, "disagree": 0}, "on_each_pair's_order": {"agree": 0, "disagree": 0, "too_close_to_tell": 1}, "mean_difference": 0.0065, "mean_absolute_difference_as_percent_of_the_mean_size": 33.3, "mean_absolute_difference_in_changes_between_members_as_percent_of_their_mean_size": null}, "LDA against r²SCAN+rVV10": {"on_each_member's_sign": {"agree": 2, "disagree": 0}, "on_each_pair's_order": {"agree": 0, "disagree": 0, "too_close_to_tell": 1}, "mean_difference": 0.168, "mean_absolute_difference_as_percent_of_the_mean_size": 190.4, "mean_absolute_difference_in_changes_between_members_as_percent_of_their_mean_size": null}, "one-shot HSE06 against r²SCAN+rVV10": {"on_each_member's_sign": {"agree": 0, "disagree": 0, "too_close_to_tell": 2}, "on_each_pair's_order": {"agree": 0, "disagree": 0, "too_close_to_tell": 1}, "mean_difference": -0.0875, "mean_absolute_difference_as_percent_of_the_mean_size": 98.9, "mean_absolute_difference_in_changes_between_members_as_percent_of_their_mean_size": null}}}, {"quantity": "the solution energy in the middle, against the dopants' and the host's own compounds, in eV for each atom of the first-named dopant", "methods_and_checks": ["Single points, in VASP unless another code is named, on r²SCAN+rVV10 structures that the learned potential PET-MAD searched, at 0 K with static nuclei. One-shot HSE06 is HSE06's energy and levels on r²SCAN+rVV10's orbitals, without self-consistency. Each member is in the lowest form that was found to keep its phase and its dopants' depth, and their sites in those needn't be alike. r²SCAN+rVV10's segregation energies, against 4 estimated from annealed surfaces (Y in ZrO2 and Al2O3, Ca in MgO and Mg in Al2O3): 143% off on average (our mark is 50%), and 3 are too large in size; 4 of 4 have the right sign. This missed our marks. Their trends across dopants, and the solution energies, are unchecked. A search with twice the effort, from another seed, found a lower form, by over 0.05 eV a cell, in 3 of 35 of the dopants' depths that keep their phase. The largest gain was 1.05 eV a cell, or 70% of their mean solution energy."], "members": [{"member": "HfO2", "note": "The film leaves its phase with the dopants in the top layer, so no value here counts from that. The undoped film may have such a lower form too, whether or not its own record has found one, so this doesn't show that the dopants cause it.", "r²SCAN+rVV10": 0.189, "r²SCAN": 0.182, "PBEsol": 0.163, "LDA": 0.193, "one-shot HSE06": 0.242}, {"member": "ZrO2", "r²SCAN+rVV10": 0.291, "r²SCAN": 0.275, "PBEsol": 0.231, "LDA": 0.28, "one-shot HSE06": 0.301}, {"member": "Hf0.5Zr0.5O2", "note": "Its record lists doubts.", "r²SCAN+rVV10": 0.17, "r²SCAN": 0.158, "PBEsol": 0.134, "LDA": 0.17, "one-shot HSE06": 0.207}], "agreement": {"margin": 0.03, "all methods": {"on_each_member's_sign": {"agree": 3, "disagree": 0}, "on_each_pair's_order": {"agree": 2, "disagree": 0, "too_close_to_tell": 1}}, "r²SCAN against r²SCAN+rVV10": {"on_each_member's_sign": {"agree": 3, "disagree": 0}, "on_each_pair's_order": {"agree": 2, "disagree": 0, "too_close_to_tell": 1}, "mean_difference": -0.0117, "mean_absolute_difference_as_percent_of_the_mean_size": 5.4, "mean_absolute_difference_in_changes_between_members_as_percent_of_their_mean_size": 7.4}, "PBEsol against r²SCAN+rVV10": {"on_each_member's_sign": {"agree": 3, "disagree": 0}, "on_each_pair's_order": {"agree": 2, "disagree": 0, "too_close_to_tell": 1}, "mean_difference": -0.0407, "mean_absolute_difference_as_percent_of_the_mean_size": 18.8, "mean_absolute_difference_in_changes_between_members_as_percent_of_their_mean_size": 28.1}, "LDA against r²SCAN+rVV10": {"on_each_member's_sign": {"agree": 3, "disagree": 0}, "on_each_pair's_order": {"agree": 2, "disagree": 0, "too_close_to_tell": 1}, "mean_difference": -0.00233, "mean_absolute_difference_as_percent_of_the_mean_size": 2.3, "mean_absolute_difference_in_changes_between_members_as_percent_of_their_mean_size": 12.4}, "one-shot HSE06 against r²SCAN+rVV10": {"on_each_member's_sign": {"agree": 3, "disagree": 0}, "on_each_pair's_order": {"agree": 2, "disagree": 0, "too_close_to_tell": 1}, "mean_difference": 0.0333, "mean_absolute_difference_as_percent_of_the_mean_size": 15.4, "mean_absolute_difference_in_changes_between_members_as_percent_of_their_mean_size": 35.5}}}, {"quantity": "the solution energy in the top layer, against the dopants' and the host's own compounds, in eV for each atom of the first-named dopant", "methods_and_checks": ["Single points, in VASP unless another code is named, on r²SCAN+rVV10 structures that the learned potential PET-MAD searched, at 0 K with static nuclei. One-shot HSE06 is HSE06's energy and levels on r²SCAN+rVV10's orbitals, without self-consistency. Each member is in the lowest form that was found to keep its phase and its dopants' depth, and their sites in those needn't be alike. r²SCAN+rVV10's segregation energies, against 4 estimated from annealed surfaces (Y in ZrO2 and Al2O3, Ca in MgO and Mg in Al2O3): 143% off on average (our mark is 50%), and 3 are too large in size; 4 of 4 have the right sign. This missed our marks. Their trends across dopants, and the solution energies, are unchecked. A search with twice the effort, from another seed, found a lower form, by over 0.05 eV a cell, in 3 of 35 of the dopants' depths that keep their phase. The largest gain was 1.05 eV a cell, or 70% of their mean solution energy."], "members": [{"member": "HfO2", "note": "The film leaves its phase with the dopants in the top layer, so no value here counts from that. The undoped film may have such a lower form too, whether or not its own record has found one, so this doesn't show that the dopants cause it."}, {"member": "ZrO2", "r²SCAN+rVV10": 0.287, "r²SCAN": 0.214, "PBEsol": 0.19, "LDA": 0.387, "one-shot HSE06": 0.169}, {"member": "Hf0.5Zr0.5O2", "note": "Its record lists doubts.", "r²SCAN+rVV10": 0.184, "r²SCAN": 0.093, "PBEsol": 0.157, "LDA": 0.357, "one-shot HSE06": 0.055}], "agreement": {"margin": 0.03, "all methods": {"on_each_member's_sign": {"agree": 2, "disagree": 0}, "on_each_pair's_order": {"agree": 0, "disagree": 0, "too_close_to_tell": 1}}, "r²SCAN against r²SCAN+rVV10": {"on_each_member's_sign": {"agree": 2, "disagree": 0}, "on_each_pair's_order": {"agree": 1, "disagree": 0}, "mean_difference": -0.082, "mean_absolute_difference_as_percent_of_the_mean_size": 34.8, "mean_absolute_difference_in_changes_between_members_as_percent_of_their_mean_size": 17.5}, "PBEsol against r²SCAN+rVV10": {"on_each_member's_sign": {"agree": 2, "disagree": 0}, "on_each_pair's_order": {"agree": 1, "disagree": 0}, "mean_difference": -0.062, "mean_absolute_difference_as_percent_of_the_mean_size": 26.3, "mean_absolute_difference_in_changes_between_members_as_percent_of_their_mean_size": 68.0}, "LDA against r²SCAN+rVV10": {"on_each_member's_sign": {"agree": 2, "disagree": 0}, "on_each_pair's_order": {"agree": 0, "disagree": 0, "too_close_to_tell": 1}, "mean_difference": 0.137, "mean_absolute_difference_as_percent_of_the_mean_size": 58.0, "mean_absolute_difference_in_changes_between_members_as_percent_of_their_mean_size": 70.9}, "one-shot HSE06 against r²SCAN+rVV10": {"on_each_member's_sign": {"agree": 2, "disagree": 0}, "on_each_pair's_order": {"agree": 1, "disagree": 0}, "mean_difference": -0.123, "mean_absolute_difference_as_percent_of_the_mean_size": 52.4, "mean_absolute_difference_in_changes_between_members_as_percent_of_their_mean_size": 10.7}}}, {"quantity": "the change in the top's vacuum level over the bottom's, with the dopants in the top layer, in eV", "methods_and_checks": ["Single points, in VASP unless another code is named, on r²SCAN+rVV10 structures that the learned potential PET-MAD searched, at 0 K with static nuclei. One-shot HSE06 is HSE06's energy and levels on r²SCAN+rVV10's orbitals, without self-consistency. Each member is in the lowest form that was found to keep its phase and its dopants' depth, and their sites in those needn't be alike. It hasn't been checked against measurements. A search with twice the effort, from another seed, found a lower form, by over 0.05 eV a cell, in 3 of 35 of the dopants' depths that keep their phase. The largest gain was 1.05 eV a cell, or 70% of their mean solution energy. A doped film often has several nearly tied forms, and which is lowest can change the vacuum's step by 1 eV, or as much as its whole size."], "members": [{"member": "HfO2", "note": "The film leaves its phase with the dopants in the top layer, so no value here counts from that. The undoped film may have such a lower form too, whether or not its own record has found one, so this doesn't show that the dopants cause it."}, {"member": "ZrO2", "r²SCAN+rVV10": -0.11, "r²SCAN": -0.1, "PBEsol": -0.1, "LDA": -0.1}, {"member": "Hf0.5Zr0.5O2", "note": "Its record lists doubts.", "r²SCAN+rVV10": -0.21, "r²SCAN": -0.2, "PBEsol": -0.2, "LDA": -0.2}], "agreement": {"margin": 0.05, "all methods": {"on_each_member's_sign": {"agree": 2, "disagree": 0}, "on_each_pair's_order": {"agree": 1, "disagree": 0}}, "r²SCAN against r²SCAN+rVV10": {"on_each_member's_sign": {"agree": 2, "disagree": 0}, "on_each_pair's_order": {"agree": 1, "disagree": 0}, "mean_difference": 0.01, "mean_absolute_difference_as_percent_of_the_mean_size": 6.2, "mean_absolute_difference_in_changes_between_members_as_percent_of_their_mean_size": 0.0}, "PBEsol against r²SCAN+rVV10": {"on_each_member's_sign": {"agree": 2, "disagree": 0}, "on_each_pair's_order": {"agree": 1, "disagree": 0}, "mean_difference": 0.01, "mean_absolute_difference_as_percent_of_the_mean_size": 6.2, "mean_absolute_difference_in_changes_between_members_as_percent_of_their_mean_size": 0.0}, "LDA against r²SCAN+rVV10": {"on_each_member's_sign": {"agree": 2, "disagree": 0}, "on_each_pair's_order": {"agree": 1, "disagree": 0}, "mean_difference": 0.01, "mean_absolute_difference_as_percent_of_the_mean_size": 6.2, "mean_absolute_difference_in_changes_between_members_as_percent_of_their_mean_size": 0.0}}}]}